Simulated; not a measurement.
{"series": "The ions of MMe(CO), in the gas", "what_changes": "the central atom, M", "about": "These values are gathered from the members' own records, and the series may have further members that aren't given here. A pair of members is compared in the methods that have both. The methods disagree on it if two put it in opposite orders, each by more than any stated margin, and it's otherwise too close to tell if one is within that margin. Signs are counted likewise. A percentage is null where the mean size is within the margin. Agreement between methods doesn't show that they're right.", "quantities": [{"quantity": "the vertical ionisation energy, in eV", "methods_and_checks": ["Single points in PySCF, in a triple-zeta basis with diffuse functions (quadruple zeta for CCSD(T)), on ωB97X-D3(BJ) structures, with a shared spin–orbit shift and, unless the value is vertical, zero-point energy. A member may never have been made. The check that follows covers only the members that are marked as within it. On 24 measured vertical ionisation energies of transition metals' compounds (d⁰ and d¹⁰ halides and oxides, metallocenes and two carbonyls), ωB97M-V is off by a mean of 0.22 eV (2.3%), which passes the limit of 5% that was set beforehand, as do its trends."], "members": [{"member": "MoMe(CO)", "ωB97M-V": 7.55, "PBE0-D3(BJ)": 7.72, "r²SCAN-D4": 7.85, "B2GP-PLYP-D3(BJ)": 7.64, "CCSD(T)": 7.76}, {"member": "MnMe(CO)", "note": "In the reference determinant of CCSD(T), MnMe(CO) is a mixture of spins (⟨S²⟩ is 6.70, against 6.00 for a pure quintet), which makes CCSD(T) and B2GP-PLYP-D3(BJ) less sure. MnMe(CO) keeps 1 imaginary mode, of up to 76i cm⁻¹, which pushing the atoms that way didn't remove.", "ωB97M-V": 7.08, "PBE0-D3(BJ)": 7.16, "r²SCAN-D4": 7.27, "B2GP-PLYP-D3(BJ)": 6.74, "CCSD(T)": 6.82}, {"member": "RuMe(CO)", "ωB97M-V": 7.59, "PBE0-D3(BJ)": 7.6, "r²SCAN-D4": 7.62, "B2GP-PLYP-D3(BJ)": 7.75, "CCSD(T)": 7.66}, {"member": "CoMe(CO)", "ωB97M-V": 8.37, "PBE0-D3(BJ)": 8.38, "r²SCAN-D4": 8.61, "B2GP-PLYP-D3(BJ)": 8.89, "CCSD(T)": 8.46}, {"member": "RhMe(CO)", "ωB97M-V": 7.81, "PBE0-D3(BJ)": 7.84, "r²SCAN-D4": 7.91, "B2GP-PLYP-D3(BJ)": 8.07, "CCSD(T)": 7.99}, {"member": "IrMe(CO)", "ωB97M-V": 7.89, "PBE0-D3(BJ)": 7.97, "r²SCAN-D4": 8.04, "B2GP-PLYP-D3(BJ)": 8.17, "CCSD(T)": 8.15}, {"member": "AuMe(CO)", "ωB97M-V": 9.43, "PBE0-D3(BJ)": 9.5, "r²SCAN-D4": 9.6, "B2GP-PLYP-D3(BJ)": 9.62, "CCSD(T)": 9.64}], "agreement": {"margin": 0.05, "all methods": {"on_each_member's_sign": {"agree": 7, "disagree": 0}, "on_each_pair's_order": {"agree": 20, "disagree": 1}}, "PBE0-D3(BJ) against ωB97M-V": {"on_each_member's_sign": {"agree": 7, "disagree": 0}, "on_each_pair's_order": {"agree": 20, "disagree": 0, "too_close_to_tell": 1}, "mean_difference": 0.0643, "mean_absolute_difference_as_percent_of_the_mean_size": 0.8, "mean_absolute_difference_in_changes_between_members_as_percent_of_their_mean_size": 7.5}, "r²SCAN-D4 against ωB97M-V": {"on_each_member's_sign": {"agree": 7, "disagree": 0}, "on_each_pair's_order": {"agree": 20, "disagree": 0, "too_close_to_tell": 1}, "mean_difference": 0.169, "mean_absolute_difference_as_percent_of_the_mean_size": 2.1, "mean_absolute_difference_in_changes_between_members_as_percent_of_their_mean_size": 12.6}, "B2GP-PLYP-D3(BJ) against ωB97M-V": {"on_each_member's_sign": {"agree": 7, "disagree": 0}, "on_each_pair's_order": {"agree": 20, "disagree": 0, "too_close_to_tell": 1}, "mean_difference": 0.166, "mean_absolute_difference_as_percent_of_the_mean_size": 3.3, "mean_absolute_difference_in_changes_between_members_as_percent_of_their_mean_size": 34.0}, "CCSD(T) against ωB97M-V": {"on_each_member's_sign": {"agree": 7, "disagree": 0}, "on_each_pair's_order": {"agree": 20, "disagree": 0, "too_close_to_tell": 1}, "mean_difference": 0.109, "mean_absolute_difference_as_percent_of_the_mean_size": 2.3, "mean_absolute_difference_in_changes_between_members_as_percent_of_their_mean_size": 21.8}}}, {"quantity": "the adiabatic ionisation energy, in eV", "methods_and_checks": ["Single points in PySCF, in a triple-zeta basis with diffuse functions (quadruple zeta for CCSD(T)), on ωB97X-D3(BJ) structures, with a shared spin–orbit shift and, unless the value is vertical, zero-point energy. A member may never have been made. Each ion has the lowest form that any start reached. Other isomers weren't searched for, and may lie lower. The check that follows covers only the members that are marked as within it. On 23 measured adiabatic ionisation energies of transition metals' compounds (small oxides, carbonyls, Cp compounds and three monofluorides), ωB97M-V is off by a mean of 0.22 eV (2.9%), which passes the limit of 5% that was set beforehand, as do its trends."], "members": [{"member": "MoMe(CO)", "ωB97M-V": 6.79, "PBE0-D3(BJ)": 6.89, "r²SCAN-D4": 6.95, "B2GP-PLYP-D3(BJ)": 6.8, "CCSD(T)": 6.9}, {"member": "MnMe(CO)", "note": "In the reference determinant of CCSD(T), MnMe(CO) is a mixture of spins (⟨S²⟩ is 6.70, against 6.00 for a pure quintet), which makes CCSD(T) and B2GP-PLYP-D3(BJ) less sure. MnMe(CO) keeps 1 imaginary mode, of up to 76i cm⁻¹, which pushing the atoms that way didn't remove.", "ωB97M-V": 6.48, "PBE0-D3(BJ)": 6.6, "r²SCAN-D4": 6.81, "B2GP-PLYP-D3(BJ)": 6.17, "CCSD(T)": 6.3}, {"member": "RuMe(CO)", "ωB97M-V": 7.4, "PBE0-D3(BJ)": 7.48, "r²SCAN-D4": 7.56, "B2GP-PLYP-D3(BJ)": 7.64, "CCSD(T)": 7.55}, {"member": "CoMe(CO)", "ωB97M-V": 7.73, "PBE0-D3(BJ)": 7.82, "r²SCAN-D4": 8.11, "B2GP-PLYP-D3(BJ)": 8.36, "CCSD(T)": 7.96}, {"member": "RhMe(CO)", "ωB97M-V": 7.66, "PBE0-D3(BJ)": 7.77, "r²SCAN-D4": 7.89, "B2GP-PLYP-D3(BJ)": 8.03, "CCSD(T)": 7.91}, {"member": "IrMe(CO)", "ωB97M-V": 7.79, "PBE0-D3(BJ)": 7.93, "r²SCAN-D4": 8.04, "B2GP-PLYP-D3(BJ)": 8.14, "CCSD(T)": 8.09}, {"member": "AuMe(CO)", "ωB97M-V": 9.13, "PBE0-D3(BJ)": 9.25, "r²SCAN-D4": 9.37, "B2GP-PLYP-D3(BJ)": 9.34, "CCSD(T)": 9.34}], "agreement": {"margin": 0.05, "all methods": {"on_each_member's_sign": {"agree": 7, "disagree": 0}, "on_each_pair's_order": {"agree": 19, "disagree": 1, "too_close_to_tell": 1}}, "PBE0-D3(BJ) against ωB97M-V": {"on_each_member's_sign": {"agree": 7, "disagree": 0}, "on_each_pair's_order": {"agree": 20, "disagree": 0, "too_close_to_tell": 1}, "mean_difference": 0.109, "mean_absolute_difference_as_percent_of_the_mean_size": 1.4, "mean_absolute_difference_in_changes_between_members_as_percent_of_their_mean_size": 2.5}, "r²SCAN-D4 against ωB97M-V": {"on_each_member's_sign": {"agree": 7, "disagree": 0}, "on_each_pair's_order": {"agree": 20, "disagree": 1}, "mean_difference": 0.25, "mean_absolute_difference_as_percent_of_the_mean_size": 3.3, "mean_absolute_difference_in_changes_between_members_as_percent_of_their_mean_size": 9.9}, "B2GP-PLYP-D3(BJ) against ωB97M-V": {"on_each_member's_sign": {"agree": 7, "disagree": 0}, "on_each_pair's_order": {"agree": 20, "disagree": 1}, "mean_difference": 0.214, "mean_absolute_difference_as_percent_of_the_mean_size": 4.0, "mean_absolute_difference_in_changes_between_members_as_percent_of_their_mean_size": 35.8}, "CCSD(T) against ωB97M-V": {"on_each_member's_sign": {"agree": 7, "disagree": 0}, "on_each_pair's_order": {"agree": 20, "disagree": 0, "too_close_to_tell": 1}, "mean_difference": 0.153, "mean_absolute_difference_as_percent_of_the_mean_size": 2.7, "mean_absolute_difference_in_changes_between_members_as_percent_of_their_mean_size": 17.5}}}, {"quantity": "the adiabatic electron affinity, in eV", "methods_and_checks": ["Single points in PySCF, in a triple-zeta basis with diffuse functions (quadruple zeta for CCSD(T)), on ωB97X-D3(BJ) structures, with a shared spin–orbit shift and, unless the value is vertical, zero-point energy. A member may never have been made. Each ion has the lowest form that any start reached. Other isomers weren't searched for, and may lie lower. The check that follows covers only the members that are marked as within it. On 36 measured adiabatic electron affinities of transition metals' compounds (mostly oxides and carbonyls, with only two halides), ωB97M-V is off by a mean of 0.20 eV (9.8%), which passes the limit of 12% that was set beforehand, as do its trends."], "members": [{"member": "MoMe(CO)", "note": "The methods disagree on the spin of MoMe(CO)⁻: the triplet is lower in r²SCAN-D4 and B2GP-PLYP-D3(BJ), by up to 0.07 eV. The relaxed MoMe(CO)⁻ is taken as the quintet in every method. The methods disagree on the spin of MoMe(CO)⁻: the singlet is lower in B2GP-PLYP-D3(BJ), by up to 0.27 eV. The relaxed MoMe(CO)⁻ is taken as the quintet in every method.", "ωB97M-V": 0.8, "PBE0-D3(BJ)": 0.94, "r²SCAN-D4": 0.97, "B2GP-PLYP-D3(BJ)": 0.8, "CCSD(T)": 0.99}, {"member": "MnMe(CO)", "note": "In the reference determinant of CCSD(T), MnMe(CO) is a mixture of spins (⟨S²⟩ is 6.70, against 6.00 for a pure quintet), which makes CCSD(T) and B2GP-PLYP-D3(BJ) less sure. MnMe(CO) keeps 1 imaginary mode, of up to 76i cm⁻¹, which pushing the atoms that way didn't remove. Its own record has more doubts.", "ωB97M-V": 0.78, "PBE0-D3(BJ)": 0.6, "r²SCAN-D4": 0.66, "B2GP-PLYP-D3(BJ)": 0.58, "CCSD(T)": 0.74}, {"member": "RuMe(CO)", "note": "The methods disagree on the spin of RuMe(CO)⁻: the singlet is lower in B2GP-PLYP-D3(BJ), by up to 0.23 eV. The relaxed RuMe(CO)⁻ is taken as the triplet in every method. In B2GP-PLYP-D3(BJ) the vertical affinity is above the adiabatic one, by up to 0.15 eV in electronic energy, which a method's own lowest structures and states couldn't give. These are single points on ωB97X-D3(BJ)'s, so at least one of the two values is poor there.", "ωB97M-V": 1.13, "PBE0-D3(BJ)": 1.15, "r²SCAN-D4": 1.15, "B2GP-PLYP-D3(BJ)": 1.22, "CCSD(T)": 1.26}, {"member": "CoMe(CO)", "note": "The double hybrid lies 0.71 eV outside the other functionals' range for this value. Either side may be wrong, as where one determinant describes a species badly. In ωB97M-V, CoMe(CO)⁻ is a mixture of spins (⟨S²⟩ is 1.04, against 0.75 for a pure doublet), and no energy is corrected for that.", "ωB97M-V": 1.04, "PBE0-D3(BJ)": 1.07, "r²SCAN-D4": 1.38, "B2GP-PLYP-D3(BJ)": 0.33, "CCSD(T)": 1.37}, {"member": "RhMe(CO)", "ωB97M-V": 1.4, "PBE0-D3(BJ)": 1.32, "r²SCAN-D4": 1.29, "B2GP-PLYP-D3(BJ)": 1.44, "CCSD(T)": 1.44}, {"member": "IrMe(CO)", "note": "The spin–orbit shift, which is only rough for a transition metal's ions, is 0.30 eV for this value.", "ωB97M-V": 2.24, "PBE0-D3(BJ)": 2.09, "r²SCAN-D4": 2.06, "B2GP-PLYP-D3(BJ)": 2.14, "CCSD(T)": 2.17}, {"member": "AuMe(CO)", "ωB97M-V": 0.13, "PBE0-D3(BJ)": 0.23, "r²SCAN-D4": 0.25, "B2GP-PLYP-D3(BJ)": 0.06, "CCSD(T)": 0.1}], "agreement": {"margin": 0.05, "all methods": {"on_each_member's_sign": {"agree": 7, "disagree": 0}, "on_each_pair's_order": {"agree": 16, "disagree": 4, "too_close_to_tell": 1}}, "PBE0-D3(BJ) against ωB97M-V": {"on_each_member's_sign": {"agree": 7, "disagree": 0}, "on_each_pair's_order": {"agree": 20, "disagree": 0, "too_close_to_tell": 1}, "mean_difference": -0.0171, "mean_absolute_difference_as_percent_of_the_mean_size": 9.3, "mean_absolute_difference_in_changes_between_members_as_percent_of_their_mean_size": 19.9}, "r²SCAN-D4 against ωB97M-V": {"on_each_member's_sign": {"agree": 7, "disagree": 0}, "on_each_pair's_order": {"agree": 18, "disagree": 2, "too_close_to_tell": 1}, "mean_difference": 0.0343, "mean_absolute_difference_as_percent_of_the_mean_size": 14.1, "mean_absolute_difference_in_changes_between_members_as_percent_of_their_mean_size": 30.0}, "B2GP-PLYP-D3(BJ) against ωB97M-V": {"on_each_member's_sign": {"agree": 7, "disagree": 0}, "on_each_pair's_order": {"agree": 18, "disagree": 2, "too_close_to_tell": 1}, "mean_difference": -0.136, "mean_absolute_difference_as_percent_of_the_mean_size": 16.1, "mean_absolute_difference_in_changes_between_members_as_percent_of_their_mean_size": 37.7}, "CCSD(T) against ωB97M-V": {"on_each_member's_sign": {"agree": 7, "disagree": 0}, "on_each_pair's_order": {"agree": 19, "disagree": 1, "too_close_to_tell": 1}, "mean_difference": 0.0786, "mean_absolute_difference_as_percent_of_the_mean_size": 11.0, "mean_absolute_difference_in_changes_between_members_as_percent_of_their_mean_size": 23.0}}}, {"quantity": "the peak of the total cross section for ionisation by electrons, in Å²", "methods_and_checks": ["The binary-encounter-Bethe (BEB) model, on PySCF's Hartree–Fock orbitals with its threshold moved to DFT's ionisation energy, or on G₀W₀'s levels from ωB97X-D3(BJ). Both have core potentials beyond Ne. On 1 measured peak cross section of a transition metal's compound, BEB on Hartree–Fock's levels is off by 0.30 Å² (2.0%), but that is too few to judge."], "members": [{"member": "MoMe(CO)", "BEB on Hartree–Fock's levels": 11.4, "BEB on G₀W₀'s levels": 13.2}, {"member": "MnMe(CO)", "note": "In the reference determinant of CCSD(T), MnMe(CO) is a mixture of spins (⟨S²⟩ is 6.70, against 6.00 for a pure quintet), which makes CCSD(T) and B2GP-PLYP-D3(BJ) less sure. MnMe(CO) keeps 1 imaginary mode, of up to 76i cm⁻¹, which pushing the atoms that way didn't remove.", "BEB on Hartree–Fock's levels": 9.17, "BEB on G₀W₀'s levels": 10.7}, {"member": "RuMe(CO)", "BEB on Hartree–Fock's levels": 12.0, "BEB on G₀W₀'s levels": 14.2}, {"member": "CoMe(CO)", "BEB on Hartree–Fock's levels": 9.04, "BEB on G₀W₀'s levels": 10.7}, {"member": "RhMe(CO)", "BEB on Hartree–Fock's levels": 11.9, "BEB on G₀W₀'s levels": 14.0}, {"member": "IrMe(CO)", "BEB on Hartree–Fock's levels": 12.5, "BEB on G₀W₀'s levels": 14.4}, {"member": "AuMe(CO)", "BEB on Hartree–Fock's levels": 11.1, "BEB on G₀W₀'s levels": 12.8}], "agreement": {"BEB on G₀W₀'s levels against BEB on Hartree–Fock's levels": {"on_each_member's_sign": {"agree": 7, "disagree": 0}, "on_each_pair's_order": {"agree": 20, "disagree": 0, "too_close_to_tell": 1}, "mean_difference": 1.84, "mean_absolute_difference_as_percent_of_the_mean_size": 16.7, "mean_absolute_difference_in_changes_between_members_as_percent_of_their_mean_size": 18.3}}}, {"quantity": "the mean static electronic polarisability, in Å³", "methods_and_checks": ["ωB97M-V without its VV10 term, in PySCF, with all electrons in x2c-TZVPPall and diffuse functions. The polarisability is the electronic part alone, from the dipole in small static fields. The check that follows covers only the members that are marked as within it. On 16 measured polarisabilities (of hydrides, halides, three metallocenes and OsO4), ωB97M-V is off by a mean of 0.31 Å³ (3.6%), which passes the limit of 6% that was set beforehand, as do its trends."], "members": [{"member": "MoMe(CO)", "ωB97M-V": 12.7}, {"member": "MnMe(CO)", "note": "It has no value, since the dipole didn't change linearly with the field. In the reference determinant of CCSD(T), MnMe(CO) is a mixture of spins (⟨S²⟩ is 6.70, against 6.00 for a pure quintet), which makes CCSD(T) and B2GP-PLYP-D3(BJ) less sure. MnMe(CO) keeps 1 imaginary mode, of up to 76i cm⁻¹, which pushing the atoms that way didn't remove."}, {"member": "RuMe(CO)", "ωB97M-V": 10.2}, {"member": "CoMe(CO)", "ωB97M-V": 8.88}, {"member": "RhMe(CO)", "ωB97M-V": 9.73}, {"member": "IrMe(CO)", "ωB97M-V": 10.5}, {"member": "AuMe(CO)", "ωB97M-V": 9.06}]}]}